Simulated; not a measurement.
{"formula": "MgHgSe2", "space_group": "R3m", "property": "piezoelectric response", "method": {"name": "r²SCAN+rVV10, from the Berry phases and stresses of strained cells, the Born charges and the vibrations at Γ, at 0 K, with the response to a field in r²SCAN", "program": "dft", "known_error": "In our tests of r²SCAN on three crystals like wurtzite, d₃₃ was 2 to 20% from the measured one, and a soft crystal's coefficients, or those whose electrons' and atoms' parts largely cancel, can be much further off."}, "notes": ["The coefficients are the independent ones of one domain, in Voigt's notation, with x along a and y in the plane of a and b. e is for a held strain, and d for a free crystal.", "The values leave out spin–orbit coupling.", "The remaining notes are on the crystal's structure and ground state.", "Without spin–orbit coupling, a narrow gap in r²SCAN+rVV10 of a compound of Sb, Te, Hg or Tl can be too wide as well as too narrow."], "structure": {"cell": {"a": 4.284, "c": 20.745}, "sites": [["Mg", "3a", 0, 0, 0], ["Hg", "3a", 0, 0, 0.4967], ["Se", "3a", 0, 0, 0.3684], ["Se", "3a", 0, 0, 0.876]], "relaxed_in": "r²SCAN+rVV10", "starting_structure": "a calculated one from the Alexandria database"}, "values": {"largest_longitudinal_e_C_per_m2": 0.37, "largest_longitudinal_d_pC_per_N": 9.0, "largest_shear_d_pC_per_N": 17.2, "size_of_hydrostatic_d_pC_per_N": 0.6, "largest_longitudinal_g_mV_m_per_N": 88.0, "largest_thickness_coupling_k2_percent": 1.9, "largest_shear_thickness_coupling_k2_percent": 4.2, "largest_clamped_film_e31f_C_per_m2": 0.42, "largest_harvesting_figure_GPa": 1.5, "e_C_per_m2": {"e15": 0.12, "e22": 0.3, "e31": 0.17, "e33": -0.37}, "d_pC_per_N": {"d15": 0.5, "d22": 8.6, "d31": 4.0, "d33": -8.7}, "elastic_constants_GPa": {"C11": 77.3, "C12": 43.3, "C13": 36.6, "C33": 76.9, "C44": 12.4, "C14": -6.5}}, "ground_state": {"method": "r²SCAN+rVV10", "program": "dft", "energy_above_hull_meV_per_atom": 36, "magnetic_order": "none"}, "notes_on_the_results": {"notes": ["The longitudinal e is largest in size along c, at −0.37 C/m². Of that, +0.71 comes from the electrons with the atoms held, and −1.08 from the atoms' shifts.", "A plate's most nearly longitudinal thickness vibration has a coupling k² of up to 1.9%, with the plate's normal along c. Along it, the static permittivity with the cell held is 10.7, and the stiffness against stretching is 77 GPa. A shear thickness vibration's k² is up to 4.2%, with the normal along (x, y, z) = (0.00, 0.59, 0.81). Its motion is along (x, y, z) = (0.00, 0.79, −0.61), with an e of 0.31 C/m² in size and a stiffness at zero field of 21.4 GPa. The static permittivity along that normal is 11.8.", "In a film that its substrate holds in the plane, the transverse coefficient e₃₁,f, which is the charge on its faces for a stretch in the plane, is up to 0.42 C/m² in size, with the film's normal along (x, y, z) = (0.00, 0.96, 0.28). With that normal, e₃₁,f is −0.42 C/m² for a stretch along (x, y, z) = (1.00, 0.00, 0.00), against −0.28 for one across that. Of the −0.42, +0.74 comes from the electrons with the atoms held, and −1.16 from the atoms' shifts, to which the vibration at 141 cm⁻¹ (79% Se and 21% Hg, by kinetic energy) gives −0.63. The harvesting figure e₃₁,f²/ε is up to 1.5 GPa, with the normal along (x, y, z) = (0.00, 0.96, 0.29), where the film's relative permittivity is 13.9.", "In size, the largest longitudinal d is 9.0 pC/N, along (x, y, z) = (0.00, 0.99, 0.14). The largest voltage coefficient g of a plate with electrodes on its faces, which is d over the free crystal's permittivity, both along its normal, is 88.0 mV m/N, along c. The largest shear coefficient of any cut is 17.2 pC/N in size, with the field along a, and the shear in a plane that contains the field. The hydrostatic coefficient, which is the polarisation that an equal pressure on all sides gives, is 0.6 pC/N in size. For a field along the polar axis, in whichever sense gives the larger result, the least of the three principal strain coefficients is −4.0 pC/N."]}, "run_times": {"this_property": ["r²SCAN+rVV10 finite-difference Γ-point phonons with their ground state (4 atoms, 392 k-points): 31 s on 16 vCPUs (AMD EPYC).", "r²SCAN DFPT permittivity and Born charges with their ground state (4 atoms, 392 k-points, 392-point k-mesh for the density and further k-points of its own for the field's response): 15 s on 16 vCPUs (AMD EPYC).", "r²SCAN+rVV10 single point with Berry-phase polarisation (4 atoms, 11×11×11 k-mesh): 2.8 min on 4 vCPUs (Intel Xeon).", "r²SCAN+rVV10 single point with Berry-phase polarisation, 4 runs (4 atoms, 11×11×11 k-mesh): 18 to 28 s each on 16 vCPUs (AMD EPYC), summing to 90 s.", "Together these used 48 vCPU-minutes."]}}